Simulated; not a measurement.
{"formula": "EuYSi4N7", "space_group": "P6_3mc", "property": "effective masses", "method": {"name": "r²SCAN without spin–orbit coupling or phonons, as the bare bands' conductivity masses, averaged over each edge's carriers at 300 K", "program": "The DFT code and BoltzTraP2 26.3.1", "known_error": "We have no test on magnets or on bands as narrow as its holes', whose masses depend strongly on the functional, and whose real carriers often hop as small polarons."}, "notes": ["A carrier's mass is the harmonic mean over directions.", "The distance to the next band is the least at one k-point, among the states within 0.1 eV of the edge.", "A density-of-states mass is that of one band with both spins which would hold as many carriers.", "Spin–orbit coupling on its heavy atoms can change the masses markedly.", "The moments are held in their order, which a real crystal may have lost at 300 K. Another order, even of nearly the same energy, can halve or double a heavy mass.", "r²SCAN puts europium's filled 4f states too high, so the holes here may be theirs where a real crystal's aren't.", "The remaining notes are on the crystal's structure and ground state.", "r²SCAN can make the volume of a compound of divalent Eu 5% too small.", "r²SCAN puts europium's filled 4f states too high, so the real gap may be much wider than r²SCAN's.", "r²SCAN can choose the wrong magnetic order, or give one to a crystal that really has none."], "caution": "Some of these results are doubtful; see the notes after them.", "values": {"electron_mass_mₑ": 0.51, "electron_masses_by_direction_mₑ": {"in the ab plane": 0.6, "along c": 0.39}, "electron_density_of_states_mass_mₑ": 0.56, "effective_density_of_conduction_states_at_300_K_per_cm3": 1.1e+19, "conduction_bottom_at": "Γ", "distance_to_the_next_conduction_band_of_its_spin_eV": 0.0, "distance_to_the_conduction_bottom_of_the_other_spin_eV": 0.12, "hole_mass_mₑ": 16, "hole_masses_by_direction_mₑ": {"in the ab plane": 13, "along c": 24}, "hole_density_of_states_mass_mₑ": 11, "effective_density_of_valence_states_at_300_K_per_cm3": 8.7e+20, "valence_top_at": "Γ", "distance_to_the_next_valence_band_of_its_spin_eV": 0.0, "distance_to_the_valence_top_of_the_other_spin_eV": 2.44}, "structure": {"cell": {"a": 6.009, "c": 9.809}, "sites": [["Eu", "2b", "1/3", "2/3", 0], ["Y", "2b", "1/3", "2/3", 0.3672], ["Si", "2a", 0, 0, 0.4431], ["Si", "6c", 0.1736, 0.8264, 0.6764], ["N", "2a", 0, 0, 0.2526], ["N", "6c", 0.1527, 0.8473, 0.5037], ["N", "6c", 0.4886, 0.5114, 0.7276]], "relaxed_in": "r²SCAN", "starting_structure": "a calculated one from the Materials Project"}, "ground_state": {"method": "r²SCAN", "program": "dft", "energy_above_hull_meV_per_atom": 6, "magnetic_order": "ferromagnetic", "kind_of_order_is_decided_in_this_method": false}, "notes_on_the_results": {"notes": ["Two bands of one spin meet at the conduction bottom.", "Two bands of one spin meet at the valence top.", "The gap of these bands, 0.97 eV, is well under HSE06's, 2.78, so their edges may be other states than the real ones, or have other shapes.", "The remaining notes are on the crystal's structure and ground state.", "The magnetic order is undecided, since the lowest states are too close to rank with confidence.", "The gap depends on the order: in r²SCAN and on the same k-points, another state, with opposed spins and no net moment, has a gap that is 0.07 eV wider."]}, "run_times": {"this_property": ["r²SCAN single point with band energies, 5 runs (26 atoms, 144 k-points, spin-polarised): from 28 s (bands at 24 k-points) to 2.2 min (bands at 320 k-points) on 16 vCPUs (AMD EPYC), summing to 5.2 min.", "BoltzTraP2, band interpolation and Boltzmann transport (26 atoms, 22 bands, 77 irreducible k-points): 8 s on 4 vCPUs (AMD EPYC).", "Together these used 84 vCPU-minutes."]}}